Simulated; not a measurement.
{"formula": "MgPd3Ga", "space_group": "Cmcm", "property": "relaxed structure and formation energy", "method": {"name": "r²SCAN", "program": "dft", "known_error": "On alloys and other crystals with few anions or none in our tests, it missed measured formation enthalpies by 0.05 eV per atom and volumes by 1.5% on average. Its competing phases and elements may have used any of our builds. Put on one zero, their energies agreed within 0.13 meV per atom in nine of ten, but about one magnetic run in fifty ended in another state."}, "notes": ["A learned potential took the relaxation's first steps, and DFT finished it. No distortion of lower symmetry was looked for, except any that an order of spins or orbitals brings, so the crystal may be unstable against one.", "The hull is built from a list of measured and predicted phases of these elements, in the same method. Most of those were relaxed by a learned potential and then loosely by DFT, which in a few left the potential's cell as it was.", "In our tests the cohesive energies of 22 transition metals missed by 0.4 eV per atom on average, and a compound carries its elements' errors in proportion.", "The states at the Fermi level are averaged over about 0.1 eV.", "A label such as Pd1 counts that element's sites, in the structure's order.", "The formation energy is relative to hcp Mg, fcc Pd (ferromagnetic in r²SCAN, unlike the real metal; the moments lower that metal by about 10 meV per Pd atom) and α-Ga.", "Our list of phases has no other structure of this formula, so none was compared."], "values": {"formation_energy_eV_per_atom": -0.64, "energy_above_hull_meV_per_atom": 54, "cohesive_energy_eV_per_atom": 4.01, "band_gap_eV": 0.0, "states_at_fermi_level_per_eV_per_atom": 0.37, "unenhanced_sommerfeld_coefficient_mJ_per_K2_per_mol_of_atoms": 0.86, "density_g_per_cm3": 9.26, "volume_Å3_per_atom": 14.83, "magnetic_order": "none", "dimensions_of_bonding": 3, "is_polar": false, "nearest_neighbours_Å": {"Pd–Ga": 2.57, "Mg–Pd": 2.6}, "neighbours": {"Mg": "8 Pd (2 at 2.60, 2 at 2.61 and 4 at 2.68 Å) and 4 Ga at 3.06 Å", "Pd1": "2 Ga at 2.58 Å, 2 Mg at 2.61 Å and 9 Pd at 2.83 to 3.06 Å", "Pd2": "4 Mg at 2.68 Å, 4 Ga (2 at 2.71 and 2 at 2.72 Å) and 6 Pd (1 at 3.04, 4 at 3.05 and 1 at 3.06 Å)", "Pd3": "2 Ga at 2.57 Å, 2 Mg at 2.60 Å and 9 Pd at 2.84 to 3.05 Å", "Ga": "8 Pd at 2.57 to 2.72 Å and 4 Mg at 3.06 Å"}, "lowest_mixture_of_other_formulas": [{"formula": "Mg2Pd5Ga", "space_group": "Pbam", "share_of_atoms": 0.533, "formation_energy_eV_per_atom": -0.704, "structure_is_from": "Alexandria"}, {"formula": "MgPd2Ga", "space_group": "Fm-3m", "share_of_atoms": 0.267, "formation_energy_eV_per_atom": -0.71, "structure_is_from": "the Materials Project"}, {"formula": "Pd2Ga", "space_group": "Pnma", "share_of_atoms": 0.2, "formation_energy_eV_per_atom": -0.645, "structure_is_from": "the Materials Project"}], "energy_above_that_mixture_meV_per_atom": 54}, "structure": {"cell": {"a": 4.318, "b": 15.887, "c": 4.323}, "sites": [["Mg", "4c", 0, 0.1499, 0.25], ["Pd", "4c", 0, 0.5576, 0.25], ["Pd", "4c", 0, 0.7503, 0.25], ["Pd", "4c", 0, 0.9416, 0.25], ["Ga", "4c", 0, 0.3537, 0.25]], "relaxed_in": "r²SCAN", "before_relaxation": {"source": "a calculated one from the Alexandria database", "space_group": "Cmcm", "cell": {"a": 4.399, "b": 15.823, "c": 4.396}, "sites": [["Mg", "4c", 0, 0.1494, 0.25], ["Pd", "4c", 0, 0.5577, 0.25], ["Pd", "4c", 0, 0.7502, 0.25], ["Pd", "4c", 0, 0.9419, 0.25], ["Ga", "4c", 0, 0.3539, 0.25]]}}, "notes_on_the_results": {"notes": ["No lower state came from starting with parallel spins."]}, "run_times": {"relaxation_and_ground_state": ["The learned potential PET-MAD, first guess at the structure, which DFT may not use (10 atoms): 12 s on 4 vCPUs (Intel Xeon).", "r²SCAN single point, 5 runs (10 atoms): from 12 s (216 k-points, light settings) to 27 s (576 k-points) on 4 vCPUs (AMD EPYC), summing to 92 s.", "r²SCAN relaxation, 2 runs (10 atoms): 15 s (280 k-points, 8 steps) and 17 s (576 k-points, 5 steps) on 16 vCPUs.", "r²SCAN single point with band energies (10 atoms, 320 k-points, bands at 262 k-points): 12 s on 16 vCPUs (AMD EPYC).", "Together these used 19 vCPU-minutes."]}}